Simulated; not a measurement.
{"formula": "Nb8Co2PdSb4", "space_group": "I-42m", "property": "Mössbauer parameters", "of": {"nucleus": "121Sb"}, "method": {"name": "r²SCAN", "program": "dft", "known_error": "In our tests its isomer shifts missed 16 measured ones by 0.5 mm/s on average, and its quadrupole couplings missed 83 measured ones of various elements, three of them Sb's, by 10% in the median."}, "notes": ["The parameters are for atoms at rest. Velocities are for the γ ray of 37.13 keV. The coupling is eQVzz, for the ground level's tabulated quadrupole moment Q of −543 mb (Stone, IAEA, INDC(NDS)-0833, 2021).", "The hyperfine field rests on the calculated magnetic order, leaves out its orbital and dipolar parts, and isn't given as a value. At Sb in Pd₂MnSb it was 15% too large (Phys. Rev. C 13, OSTI 7362589).", "The isomer shift is against InSb, from the density at the nucleus by a straight line that is fitted to the measured shifts of 16 sites. In our tests that line put InSb itself at +0.47 mm/s, and not at zero. How well it ranks similar crystals hasn't been tested.", "Spin–orbit coupling is left out, which can move the gradients at and beside Sb. In our tests it moved some heavy elements' by next to nothing, and Bi's in Bi₂Se₃ by over half.", "The gradients are those of the magnetic state, whose order, uneven filling of the orbitals or slight distortion can give a site a gradient or an asymmetry that the structure's symmetry forbids.", "A range runs over a site's atoms, which the magnetic state makes differ.", "The remaining notes are on the crystal's structure and ground state.", "r²SCAN puts the magnetic metals Cr, Fe and Co too low in energy beside many of their compounds, so one that has been made can seem unstable, most of all where that element is among its competing phases.", "r²SCAN can give a metal moments that are too large, or that the real one lacks, and can choose the wrong order."], "values": {"sites": {"Sb": {"isomer_shift_mm_per_s": 2.23, "quadrupole_coupling_mm_per_s": {"from": -1.87, "to": -1.8}, "Vzz_1e21_V_per_m2": {"from": 4.1, "to": 4.26}, "asymmetry": 0.78, "contact_hyperfine_field_T": null}}}, "structure": {"cell": {"a": 10.512, "c": 4.937}, "sites": [["Nb", "16j", 0.0802, 0.2962, 0.242], ["Co", "4c", 0, 0.5, 0], ["Pd", "2a", 0, 0, 0], ["Sb", "8i", 0.1509, 0.1509, 0.7225]], "relaxed_in": "r²SCAN", "starting_structure": "a calculated one from the Materials Project"}, "ground_state": {"method": "r²SCAN", "program": "dft", "energy_above_hull_meV_per_atom": 63, "magnetic_order": "antiferromagnetic"}, "notes_on_the_results": {"notes": ["At Sb the calculation gives a contact hyperfine field of size 0.0 to 0.6 T.", "By Löwdin's projections, Sb's valence shell holds 1.44 s and 3.59 p electrons, of which the p orbital along the axis of Vzz holds 1.20 electrons, and the two across it 1.19 each on average. These counts move charge from anions to cations, so they compare only between sites with like neighbours, and to about 0.03 electron. In our tests an imbalance of under 0.2 electron followed the gradient poorly. In a few test crystals an s electron was worth about −19 mm/s of shift, and a p electron +1."]}, "run_times": {"this_property": ["r²SCAN single point with electric field gradients, 2 runs (30 atoms, spin-polarised): 4.5 min (96 k-points) and 7.4 min (192 k-points) on 16 vCPUs (Intel Xeon).", "r²SCAN single point, 2 runs (30 atoms, 180 k-points, spin-polarised): 6.0 to 12 min each on 16 vCPUs (Intel Xeon).", "Together these used 7.9 vCPU-hours."]}}